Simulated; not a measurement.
{"formula": "Nb5AlSn2", "space_group": "I4/mcm", "property": "electric field gradients and quadrupole couplings", "method": {"name": "r²SCAN", "program": "dft", "known_error": "In our tests on 74 crystals, 83 quadrupole couplings of various elements lay typically 10% from the measured ones, and within 25% four times in five, though small ones can be far off."}, "notes": ["The gradients are for atoms at rest. Vzz is the tensor's principal value of largest size. A coupling is the size of eQVzz/h, for the isotope's tabulated quadrupole moment Q (Stone, IAEA, INDC(NDS)-0833, 2021). A site's number counts its element's sites in the structure's order.", "Spin–orbit coupling is left out, which can move the gradients at and beside Sn. In our tests it moved some heavy elements' by next to nothing, and Bi's in Bi₂Se₃ by over half."], "caution": "Some of these results are doubtful; see the notes after them.", "values": {"sites": {"Nb1": {"Vzz_1e21_V_per_m2": 2.76, "asymmetry": 0.0, "isotope": "93Nb", "quadrupole_coupling_size_MHz": 21.3, "highest_NQR_line_MHz": 3.56}, "Nb2": {"Vzz_1e21_V_per_m2": -3.48, "asymmetry": 0.64, "isotope": "93Nb", "quadrupole_coupling_size_MHz": 26.9, "highest_NQR_line_MHz": 4.33}, "Al": {"Vzz_1e21_V_per_m2": 0.77, "asymmetry": 0.0, "Vzz_axis": "along c (towards a neighbouring Al)", "isotope": "27Al", "quadrupole_coupling_size_MHz": 2.73, "highest_NQR_line_MHz": 0.82}, "Sn": {"Vzz_1e21_V_per_m2": 10.7, "asymmetry": 0.01}}}, "structure": {"cell": {"a": 10.691, "c": 5.169}, "sites": [["Nb", "4b", 0, 0.5, 0.25], ["Nb", "16k", 0.0715, 0.2175, 0], ["Al", "4a", 0, 0, 0.25], ["Sn", "8h", 0.1683, 0.6683, 0]], "relaxed_in": "r²SCAN", "starting_structure": "a calculated one from the Materials Cloud three-dimensional crystals database, as copied in the data set Massive Atomic Diversity"}, "ground_state": {"method": "r²SCAN", "program": "dft", "energy_above_hull_meV_per_atom": 0, "magnetic_order": "none"}, "notes_on_the_results": {"notes": ["By Löwdin's projections, Al's p orbital along the axis of Vzz holds 0.73 electrons, and the two across it 0.85 each on average. These counts move charge from anions to cations, so they compare only between sites with like neighbours, and to about 0.03 electron. In our tests an imbalance of under 0.2 electron followed the gradient poorly.", "At Nb1, Nb2 and Sn, a coarser mesh of k-points may change the gradient by up to a quarter, or by 0.04 × 10²¹ V/m² where it is small."]}, "run_times": {"this_property": ["r²SCAN single point with electric field gradients (16 atoms, 648 k-points): 11 s on 16 vCPUs (AMD EPYC).", "r²SCAN single point with electric field gradients (16 atoms, 320 k-points): 17 s on 4 vCPUs (AMD EPYC).", "r²SCAN single point (16 atoms, 320 k-points): 34 s on 4 vCPUs (AMD EPYC).", "Together these used 6.3 vCPU-minutes."]}}